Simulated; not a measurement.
{"title": "Dissociative adsorption, on Mo(110), with half a layer of O in threefold hollows (2×1): H₂ dissociates at a bond to H", "sort": "dissociative adsorption", "process": "Steps of this sort occur in chemical vapour and atomic layer deposition. These molecules and this surface are one of many combinations that were calculated for comparison, and need not be a working process.", "equation": "H₂ → H* + H*", "notation": "A star marks what is bound to the surface.", "surface": "Mo(110), with half a layer of O in threefold hollows (2×1)", "molecules": ["H₂, hydrogen"], "series": [{"series": "on several surfaces: H₂ dissociates at a bond to H", "what_changes": "the surface", "here": "Mo(110), with half a layer of O in threefold hollows (2×1)"}, {"series": "on Mo(110), with half a layer of O in threefold hollows (2×1): HY dissociates at a bond to H", "what_changes": "the molecule HY", "here": "H₂"}], "method": {"slab": "The slab was cut from the bulk crystal, with 4 atomic layers. The lowest 2 are held at the bulk's places. The cell has r²SCAN+rVV10's own lattice constants. The pattern of O is borrowed from W(110). For this record DFT relaxed all but the 32 held atoms of the slab's 72 (Mo₆₄O₈), in a periodic cell of 10.89 by 10.89 Å at 109° (1.12 nm²) that is 22.5 Å high.", "dft": "Plane-wave PAW DFT in our DFT code, with a cutoff of 540 eV (around which the plane waves fade out), a 3×3 mesh of k-points centred on Γ, Gaussian smearing of 0.2 eV and a dipole correction. Each gas is one molecule in a box, at the same cutoff. Structures were converged on r²SCAN+rVV10's own forces, to 0.03 eV/Å unless a doubt says otherwise, by our optimiser, in which a learned potential only chooses the next point. Each energy is then a single point with a search for lower electronic states, magnetic ones included. The values in rev-vdW-DF2 and RPBE are such single points on r²SCAN+rVV10's structures, and not those methods' own minima or saddles. RPBE has no dispersion term, so can put a state that dispersion binds, as it does a large adsorbed molecule, far too high.", "search": "Paths were searched with the potential PET-MAD (PET-MAD-S 1.6, learned from r²SCAN without spin), with D3(BJ) added. From 8 choices of reacting atoms it relaxed 198 poses with the bonds half made, tried to climb from 16 of them to saddles, and drove the bonds from 20 other starts, and found 31 paths, repeats included. The choices were of these sorts: with the molecule's H brought to an O atom bonded to three Mo, and its H to a Mo atom bonded to ten Mo and one O; with the molecule's H brought to an O atom bonded to three Mo, and its H to a Mo atom bonded to ten Mo and two O; over one Mo atom; with the molecule's H brought to a Mo atom bonded to ten Mo and one O, and its H to a Mo atom bonded to ten Mo and one O; with the molecule's H brought to a Mo atom bonded to ten Mo and two O, and its H to a Mo atom bonded to ten Mo and one O; with the molecule's H brought to a Mo atom bonded to ten Mo and one O, and its H to a Mo atom bonded to ten Mo and two O. A second learned potential made 141 further searches for saddles and relaxed 200 poses of the adsorbed gas. The path that is given began as the second potential's proposal. 6 of the lowest paths were then tried in DFT. The record gives one that runs downhill from the gas if there is one, and otherwise the lowest, preferring those without side reactions. Each saddle has a negative curvature in DFT, and was followed down on both sides. A lower path, or another reaction altogether, may exist. Any barrier between the gas and the path's start wasn't searched for in DFT.", "zero_point_terms": "They are harmonic, from the vibrations of 7 atoms at and around the reacting bonds, with all the others held. Each is for r²SCAN+rVV10's own states, and needn't suit a method whose value is between others.", "warnings": "The optimiser's points go through the program's interface for dynamics, which can warn of a trajectory's energy whenever the search jumps to an unrelated structure. A real change of electronic state at a given structure shows against its single point, and is then listed as a doubt."}, "known_errors": ["This sort of step missed our check against measurements. Against 10 barriers from the gas to the dissociation of H₂, CH₄ and NH₃ on elemental metals, derived from experiments, r²SCAN+rVV10 was off by 0.34 eV on average (55% of their mean size), and too low in 9. Of 24 differences over 0.3 eV between those cases, r²SCAN+rVV10 had the right sign in 24, and was off by 0.26 eV (35%) on average. Most of the references are for a rigid face, where ours relaxes. That of H₂ on Ru is on the way in from the gas, where ours is a later saddle. No precursor was checked.", "In 97 random steps of this kind, searched with one potential, a second search with twice the tries found a path more than 0.1 eV lower, or one with no barrier, in 16, where barriers averaged 0.9 eV. Three slower ones hadn't ended, and neither search can find a mechanism that wasn't among its routes.", "On our structures, mostly of non-metals, VASP's single points repeated 133 of r²SCAN+rVV10's barriers to 0.008 eV on average (1% of their mean size), and 159 reaction energies to 0.012 eV (1%). A finer k-mesh moved such values by under 0.01 eV on average (under 1%), and by 0.17 eV at most.", "Energies are electronic ones, extrapolated to no smearing, with no zero-point, thermal or entropy terms and no spin–orbit coupling. They hold for this slab and coverage, and the slab's size wasn't varied for this case."], "reacting_bonds": {"site_and_mechanism": "with the molecule's H brought to an O atom bonded to three Mo, and its H to a Mo atom bonded to ten Mo and one O (as the search began, since a pair that it drew together doesn't meet on the path)", "bonds_to_break": ["H74–H73"], "pairs_that_the_search_drew_together": ["H74–O65", "H73–Mo50"]}, "outcome": "One saddle was found on the path.", "values": [{"quantity": "barrier", "definition": "The energy of the saddle less that of the path's start.", "eV": {"r²SCAN+rVV10": 0.01, "rev-vdW-DF2": 0.04, "RPBE": 0.05}, "agreement": "The slab's 2 methods with dispersion span 0.03 eV.", "zero_point_term_to_add_eV": {"r²SCAN+rVV10": -0.06}}, {"quantity": "saddle's energy from the gas", "definition": "The energy of the saddle less that of the reactants apart. It's negative where the saddle lies below the gas's level.", "eV": {"r²SCAN+rVV10": -0.1, "rev-vdW-DF2": 0.01, "RPBE": 0.27}, "agreement": "The slab's 2 methods with dispersion lie on both sides of zero, and span 0.11 eV. RPBE, without dispersion, has the opposite sign to r²SCAN+rVV10.", "zero_point_term_to_add_eV": {"r²SCAN+rVV10": 0.05}}, {"quantity": "reverse barrier", "definition": "The energy of the saddle less that of the path's end.", "eV": {"r²SCAN+rVV10": 0.84, "rev-vdW-DF2": 0.78, "RPBE": 0.75}, "agreement": "The slab's 2 methods with dispersion span 0.06 eV, or 7% of r²SCAN+rVV10's value.", "zero_point_term_to_add_eV": {"r²SCAN+rVV10": -0.03}}, {"quantity": "largest rise", "definition": "Each method's own largest rise from one state to a later one, between the reactants and the products, among the states that it calculated. In r²SCAN+rVV10 it's from the path's start to the saddle.", "eV": {"r²SCAN+rVV10": 0.01, "rev-vdW-DF2": 0.04, "RPBE": 0.27}, "agreement": "The slab's 2 methods with dispersion span 0.03 eV.", "zero_point_term_to_add_eV": {"r²SCAN+rVV10": -0.06}}, {"quantity": "adsorption energy", "definition": "The energy of the path's start less that of the reactants apart. It's negative where the gas binds, before it reacts. Only places near the reacting sites were searched.", "eV": {"r²SCAN+rVV10": -0.11, "rev-vdW-DF2": -0.03, "RPBE": 0.23}, "agreement": "The slab's 2 methods with dispersion agree on the sign, and span 0.08 eV, or 73% of r²SCAN+rVV10's value. RPBE, without dispersion, has the opposite sign to r²SCAN+rVV10.", "zero_point_term_to_add_eV": {"r²SCAN+rVV10": 0.11}}, {"quantity": "reaction energy", "definition": "The energy of the path's end less that of the reactants apart. It's negative where the step releases energy. The product is the minimum in which this path ends, and may not be the lowest.", "eV": {"r²SCAN+rVV10": -0.94, "rev-vdW-DF2": -0.77, "RPBE": -0.47}, "agreement": "The slab's 2 methods with dispersion agree on the sign, and span 0.17 eV, or 18% of r²SCAN+rVV10's value. RPBE, without dispersion, has the same sign as r²SCAN+rVV10.", "zero_point_term_to_add_eV": {"r²SCAN+rVV10": 0.08}}], "rate_constants": {"about": "log₁₀ of rates in s⁻¹ over one saddle at one site, by harmonic transition-state theory. Each takes its method's energies, and r²SCAN+rVV10's quantum vibrations of the atoms that the zero-point terms cover, with those under 50 cm⁻¹ raised to that. The spread is that of the methods with dispersion. It isn't the whole error, since tunnelling, other paths, anharmonic motion and the other atoms' entropy are left out. None is given where a barrier is too low for the theory, or from a molecule that the method binds by under 3kT. They haven't been checked against measurements, and aren't rates of growth or etching.", "tables": [{"of": "From the gas over the saddle. It's for a free site and an ideal gas at 1 Torr, and holds while adsorbed molecules mostly desorb again. None is given where they would mostly fill the site.", "rates": [{"celsius": 100, "log10_per_second": {"r²SCAN+rVV10": 5.3, "rev-vdW-DF2": 3.8, "RPBE": 0.2}, "spread_in_decades": 1.5}, {"celsius": 200, "log10_per_second": {"r²SCAN+rVV10": 4.9, "rev-vdW-DF2": 3.8, "RPBE": 1.0}, "spread_in_decades": 1.1}, {"celsius": 300, "log10_per_second": {"r²SCAN+rVV10": 4.8, "rev-vdW-DF2": 3.8, "RPBE": 1.5}, "spread_in_decades": 1.0}, {"celsius": 400, "log10_per_second": {"r²SCAN+rVV10": 4.6, "rev-vdW-DF2": 3.8, "RPBE": 1.8}, "spread_in_decades": 0.8}]}, {"of": "Backwards from the path's end over the saddle.", "rates": [{"celsius": 100, "log10_per_second": {"r²SCAN+rVV10": 2.1, "rev-vdW-DF2": 3.0, "RPBE": 3.4}, "spread_in_decades": 0.9}, {"celsius": 200, "log10_per_second": {"r²SCAN+rVV10": 4.5, "rev-vdW-DF2": 5.2, "RPBE": 5.6}, "spread_in_decades": 0.7}, {"celsius": 300, "log10_per_second": {"r²SCAN+rVV10": 6.1, "rev-vdW-DF2": 6.7, "RPBE": 7.0}, "spread_in_decades": 0.6}, {"celsius": 400, "log10_per_second": {"r²SCAN+rVV10": 7.2, "rev-vdW-DF2": 7.7, "RPBE": 8.0}, "spread_in_decades": 0.5}]}]}, "notes": ["A separate search over sites and conformers found no product of this equation alone that lies more than 0.05 eV below this path's.", "In the potential, 8 of the 31 paths that were found reached the product with no saddle."], "states": {"about": "All of these are r²SCAN+rVV10's, unless a key names another method. An atom's number is its place in the cell, and a bonded neighbour is any atom within about 1.3 times the sum of the covalent radii, which at a saddle can be a mere contact. Energies count from the surface before the step, with any arriving gas far away. An imaginary wavenumber is from DFT's curvature along a direction that the optimiser's model gave, so its size is a lower limit. Stiff vibrations are the harmonic ones above 1300 cm⁻¹, of the atoms around the reacting bonds alone. Where a molecule has no bound empty level, its LUMO is a state of its box. A d band's centre is taken from 10 eV below the Fermi level to 5 eV above. The dipole is the whole cell's, and is positive where its positive end is on top.", "in_order": [{"state": "the surface before the step", "is": "a minimum", "bonded_neighbours_Å": {"Mo50": "O66 2.02, 10 Mo at 2.60 to 3.18", "O65": "Mo49 2.02, Mo54 2.04, Mo53 2.05"}, "bader_charges_e": {"Mo50": 0.37, "O65": -1.09}, "work_function_eV": 5.17, "d_band_centres_from_the_fermi_level_eV": {"Mo50": -0.53}, "dipole_e_Å": -0.25}, {"state": "the arriving gas", "is": "a molecule of H₂", "lengths_Å": {"H74–H73": 0.74}, "stiff_vibrations_per_cm": [4432], "bonded_neighbours_Å": {"H73": "H74 0.74", "H74": "H73 0.74"}, "bader_charges_e": {"H73": 0.0, "H74": 0.0}, "homo_lumo_gap_eV": {"r²SCAN+rVV10": 10.91}}, {"state": "the path's start", "is": "a minimum", "energy_eV": -0.11, "lengths_Å": {"H74–H73": 0.85, "H74–O65": 2.87, "H73–Mo50": 1.92}, "stiff_vibrations_per_cm": [1457, 2740], "bonded_neighbours_Å": {"Mo50": "H73 1.92, H74 1.93, O66 2.11, 10 Mo at 2.59 to 3.25", "O65": "Mo53 2.03, Mo49 2.03, Mo54 2.05", "H73": "H74 0.85, Mo50 1.92", "H74": "H73 0.85, Mo50 1.93"}, "bader_charges_e": {"Mo50": 0.46, "O65": -1.09, "H73": -0.07, "H74": -0.04, "sum over the atoms from the gas": -0.12}, "work_function_eV": 5.08, "dipole_e_Å": -0.2, "other_bonds_since_the_reactants": "Mo50–H74 formed"}, {"state": "the saddle", "is": "a saddle", "energy_eV": -0.1, "lengths_Å": {"H74–H73": 1.0, "H74–O65": 2.75, "H73–Mo50": 1.81}, "imaginary_wavenumber_per_cm": 576, "stiff_vibrations_per_cm": [1661, 1748], "bonded_neighbours_Å": {"Mo50": "H73 1.81, H74 1.84, O66 2.11, 10 Mo at 2.58 to 3.24", "O65": "Mo53 2.02, Mo49 2.03, Mo54 2.05", "H73": "Mo50 1.81", "H74": "Mo50 1.84"}, "bader_charges_e": {"Mo50": 0.52, "O65": -1.09, "H73": -0.14, "H74": -0.12, "sum over the atoms from the gas": -0.27}, "work_function_eV": 5.17, "dipole_e_Å": -0.25}, {"state": "the path's end", "is": "a minimum", "energy_eV": -0.94, "lengths_Å": {"H74–H73": 2.74, "H74–O65": 2.67, "H73–Mo50": 1.86}, "stiff_vibrations_per_cm": [1324, 1341], "bonded_neighbours_Å": {"Mo50": "H73 1.86, H74 2.06, O66 2.06, 10 Mo at 2.65 to 3.22", "O65": "Mo53 2.02, Mo49 2.04, Mo54 2.04", "H73": "Mo50 1.86, Mo62 2.05, Mo51 2.07", "H74": "Mo49 1.87, Mo61 2.04, Mo50 2.06"}, "bader_charges_e": {"Mo50": 0.66, "O65": -1.08, "H73": -0.42, "H74": -0.42, "sum over the atoms from the gas": -0.85}, "work_function_eV": 5.27, "dipole_e_Å": -0.31, "other_bonds_since_the_reactants": "Mo49–H74, Mo50–H74, Mo51–H73, Mo61–H74 and Mo62–H73 formed"}]}, "structures": {"about": "Positions in Å of the reacting groups and the atoms that hold them, with the vacuum along +z. The slab is periodic in its plane, so two bonded atoms may be printed a cell apart. The minima and saddles are r²SCAN+rVV10's.", "the path's start": "Mo49 3.52 5.22 12.65; Mo50 2.56 7.72 12.73; Mo51 1.70 10.36 12.62; Mo53 6.37 5.10 12.70; Mo54 5.45 7.67 12.69; Mo61 0.90 5.09 12.68; Mo62 -0.03 7.67 12.68; O65 4.96 6.04 13.82; H73 1.85 7.64 14.51; H74 2.32 6.93 14.48", "the saddle": "Mo49 3.52 5.23 12.67; Mo50 2.56 7.71 12.73; Mo51 1.70 10.36 12.62; Mo53 6.37 5.10 12.69; Mo54 5.45 7.67 12.69; Mo61 0.89 5.08 12.67; Mo62 -0.02 7.67 12.69; O65 4.98 6.04 13.83; H73 1.78 7.51 14.35; H74 2.35 6.69 14.25", "the path's end": "Mo49 3.53 5.21 12.66; Mo50 2.61 7.79 12.67; Mo51 1.69 10.36 12.64; Mo53 6.37 5.11 12.69; Mo54 5.46 7.68 12.68; Mo61 0.89 5.11 12.70; Mo62 -0.04 7.69 12.68; O65 4.99 6.04 13.82; H73 1.40 8.66 13.78; H74 2.32 6.09 13.78"}, "run_times": ["search for the step's paths with the learned potential PET-MAD and D3(BJ) (74 atoms): 1,257 s on 16 vCPUs (AMD EPYC).", "first guesses at the step's saddles with the learned potential PET-MAD and D3(BJ) (74 atoms): 155 s on 16 vCPUs (Intel Xeon).", "searches for saddles and their ends with a learned potential, and not DFT, 3 runs (74 atoms): 7 to 95 s each on one shared H100.", "turning groups about their bonds, with no energies: 2 s on 4 vCPUs (Intel Xeon).", "relaxations with a learned potential, and not DFT, 2 runs (74 atoms): 13 to 28 s each on one shared H100.", "checks of the proposed structures with the learned potential PET-MAD and D3(BJ), 2 runs (74 atoms): 21 to 70 s each on 8 vCPUs (AMD EPYC).", "r²SCAN+rVV10 relaxation in our DFT code, with the learned potential PET-MAD choosing the steps, 7 runs (72 to 74 atoms): 113 to 685 s each on 16 vCPUs (AMD EPYC, Intel Xeon, Intel Xeon 6975P-C).", "r²SCAN+rVV10 single point in our DFT code, with a search for lower electronic states, 10 runs (72 to 74 atoms): 532 to 1,585 s each on 16 vCPUs (AMD EPYC, Intel Xeon).", "r²SCAN+rVV10 relaxation of a molecule in our DFT code, with the learned potential PET-MAD choosing the steps (2 atoms): 12 s on 8 vCPUs (AMD EPYC).", "r²SCAN+rVV10 single point of a molecule in our DFT code, with a search for lower electronic states (2 atoms): 14 s on 8 vCPUs (AMD EPYC).", "r²SCAN+rVV10 search for saddles and their ends in our DFT code, with the learned potential PET-MAD choosing the steps (74 atoms): 2,788 s on 16 vCPUs (Intel Xeon).", "search for the lowest product with the learned potential PET-MAD and D3(BJ) (74 atoms): 130 s on 16 vCPUs (Intel Xeon).", "rev-vdW-DF2 single point of a molecule in our DFT code, with a search for lower electronic states (2 atoms): 13 s on 8 vCPUs (AMD EPYC).", "RPBE single point of a molecule in our DFT code, with a search for lower electronic states (2 atoms): 9 s on 8 vCPUs (AMD EPYC).", "rev-vdW-DF2 single point in our DFT code, with a search for lower electronic states (72 atoms): 599 s on 16 vCPUs (Intel Xeon).", "RPBE single point in our DFT code, with a search for lower electronic states (72 atoms): 362 s on 16 vCPUs (Intel Xeon).", "rev-vdW-DF2 single points on 3 structures in our DFT code, with a search for lower electronic states (74 atoms): 1,020 s on 16 vCPUs (AMD EPYC).", "RPBE single points on 3 structures in our DFT code, with a search for lower electronic states (74 atoms): 720 s on 16 vCPUs (AMD EPYC).", "r²SCAN+rVV10 force constants by finite differences in our DFT code, 4 runs (72 to 74 atoms): 1,284 to 3,568 s each on 16 vCPUs (AMD EPYC, Intel Xeon).", "r²SCAN+rVV10 force constants by finite differences in our DFT code (2 atoms): 28 s on 8 vCPUs (AMD EPYC)."]}